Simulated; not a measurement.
{"formula": "GaAlS3", "space_group": "P2_1/m", "property": "effective masses", "method": {"name": "r²SCAN+rVV10 without spin–orbit coupling or phonons, as the bare bands' conductivity masses, averaged over each edge's carriers at 300 K", "program": "The DFT code and BoltzTraP2 26.3.1", "known_error": "In our tests against HSE06 with spin–orbit coupling, r²SCAN's mean masses were 8% off for the electrons of 12 semiconductors and 13% off for the holes of nine, which were mostly too light."}, "notes": ["The layers lie in the ab plane.", "A carrier's mass is the harmonic mean over directions.", "The distance to the next band is the least at one k-point, among the states within 0.1 eV of the edge.", "Coordinates of k are in the reciprocal axes of the conventional cell.", "The remaining notes are on the crystal's structure and ground state.", "The gap in r²SCAN+rVV10 is typically 20 to 30% too narrow, by our tests."], "caution": "The crystal's structure or ground state is in some doubt; see the notes after the results.", "structure": {"cell": {"a": 6.779, "b": 3.518, "c": 8.88, "beta": 99.72}, "sites": [["Ga", "2e", 0.1843, 0.25, 0.3206], ["Al", "2e", 0.3263, 0.25, 0.8815], ["S", "2e", 0.435, 0.25, 0.1475], ["S", "2e", 0.7498, 0.25, 0.5328], ["S", "2e", 0.8985, 0.25, 0.1426]], "relaxed_in": "r²SCAN+rVV10", "starting_structure": "a calculated one from the Alexandria database"}, "values": {"electron_mass_mₑ": 0.51, "electron_masses_by_direction_mₑ": {"at 17° from the normal to the bc plane": 0.39, "along b": 0.51, "at 17° from c": 0.78}, "electron_mass_within_layers_mₑ": 0.46, "electron_density_of_states_mass_mₑ": 0.84, "effective_density_of_conduction_states_at_300_K_per_cm3": 1.9e+19, "conduction_bottom_at": "near k = (0, 0.46, 0)", "distance_to_the_next_conduction_band_eV": 0.0, "hole_mass_mₑ": 1.2, "hole_masses_by_direction_mₑ": {"at 7° from a": 0.47, "at 7° from the normal to the ab plane": 3.3, "along b": 5.5}, "hole_mass_within_layers_mₑ": 0.88, "hole_density_of_states_mass_mₑ": 2.7, "effective_density_of_valence_states_at_300_K_per_cm3": 1.1e+20, "valence_top_at": "near k = (0, 0.12, 0)", "distance_to_the_next_valence_band_eV": 0.65}, "ground_state": {"method": "r²SCAN+rVV10", "program": "dft", "energy_above_hull_meV_per_atom": 107, "magnetic_order": "none"}, "notes_on_the_results": {"notes": ["The remaining notes are on the crystal's structure and ground state.", "The crystal lies 107 meV per atom above another structure of this formula, one built by analogy with a form of GaCrSe₃, in space group Pnma."]}, "run_times": {"this_property": ["r²SCAN+rVV10 single point with band energies, 5 runs (10 atoms, 48 k-points): from 5 s (bands at 72 k-points) to 23 s (bands at 320 k-points) on 16 vCPUs (Intel Xeon), summing to 59 s.", "r²SCAN+rVV10 single point with band energies, 2 runs (10 atoms, 48 k-points): 9 s (bands at 5 k-points) and 9 s (bands at 2 k-points) on 4 vCPUs (Intel Xeon).", "BoltzTraP2, band interpolation and Boltzmann transport (10 atoms, 3 bands, 572 irreducible k-points): 28 s on 4 vCPUs (Intel Xeon).", "Together these used 19 vCPU-minutes."]}}